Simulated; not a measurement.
{"formula": "RbPtIrO6", "space_group": "P312", "property": "Bader charges", "method": {"name": "r²SCAN, with Bader's analysis of the density", "program": "our DFT code", "known_error": "In our tests on over 100 crystals, our DFT code's and VASP's mean charges of an element differed by 0.01 e in the median, and by about 0.3 e at most, in perchlorates, where our DFT code's match a calculation with all the electrons."}, "notes": ["A Bader charge is not an oxidation state: in a salt it's usually smaller, and in an alloy it also counts how the atoms share the space.", "Our own script averages the atoms' charges, and gives any maximum of the density on a bond between two like atoms of a non-metal or metalloid to those atoms.", "The values leave out spin–orbit coupling.", "The remaining notes are on the crystal's structure and ground state.", "With spin–orbit coupling a gap in r²SCAN is usually too narrow, so it needn't be nearer the real one than the gap without."], "caution": "The crystal's structure or ground state is in some doubt; see the notes after the results.", "values": {"mean_charges_e": {"Rb": 0.92, "Pt": 1.82, "Ir": 2.24, "O": -0.83}, "mean_basin_volumes_Å3": {"Rb": 27.5, "Pt": 12.4, "Ir": 11.0, "O": 15.1}}, "structure": {"cell": {"a": 5.273, "c": 6.154}, "sites": [["Rb", "1a", 0, 0, 0], ["Pt", "1d", "1/3", "2/3", 0.5], ["Ir", "1f", "2/3", "1/3", 0.5], ["O", "6l", 0.3994, 0.0073, 0.6748]], "relaxed_in": "r²SCAN", "starting_structure": "a calculated one from the Alexandria database"}, "ground_state": {"method": "r²SCAN", "program": "our DFT code", "energy_above_hull_meV_per_atom": 43, "magnetic_order": "none"}, "notes_on_the_results": {"notes": ["The basins leave out 5% of the cell, where the density is under 0.001 electrons per bohr³.", "The remaining notes are on the crystal's structure and ground state.", "In r²SCAN, a gap as narrow as this crystal's is often half the real one, or less.", "Spin–orbit coupling takes the ground state's density of states at the Fermi level from 0.00 to 0.07 per eV per atom."]}, "run_times": {"this_property": ["Our DFT code, r²SCAN single point with Bader charges (9 atoms, 294 k-points): 21 s on 4 vCPUs (Intel Xeon)."]}}